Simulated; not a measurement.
{"formula": "YSc2Pt3", "space_group": "P4/mmm", "property": "plasma frequency and Fermi velocity", "method": {"name": "r²SCAN", "program": "The DFT code and BoltzTraP2 26.3.1", "known_error": "In our tests on 28 metals, its plasma frequencies missed the measured ones by 13% in the median and were mostly too high, most of all in the magnets Fe and FeSn, at 1.7 and 2.6 times the measured."}, "notes": ["BoltzTraP2 interpolated the bands from 1125 irreducible k-points. The sums over the Fermi surface are at 300 K, without spin–orbit coupling. The plasma frequency is Drude's, unscreened. All electrons are taken to have one mean free path λ, which isn't calculated. Correlations that make electrons heavier are left out."], "values": {"plasma_frequency_eV": 6.31, "rms_fermi_velocity_1e5_m_per_s": 6.99, "resistivity_times_mean_free_path_1e-16_ohm_m2": 9.05, "lowest_plasma_frequency_eV": 5.68, "highest_plasma_frequency_eV": 6.6, "resistivity_times_mean_free_path_along_best_axis_1e-16_ohm_m2": 8.75, "resistivity_times_mean_free_path_along_worst_axis_1e-16_ohm_m2": 9.71}, "structure": {"cell": {"a": 3.335, "c": 10.146}, "sites": [["Y", "1a", 0, 0, 0], ["Sc", "2g", 0, 0, 0.3403], ["Pt", "1d", 0.5, 0.5, 0.5], ["Pt", "2h", 0.5, 0.5, 0.1902]], "relaxed_in": "r²SCAN", "starting_structure": "a calculated one from the Alexandria database"}, "ground_state": {"method": "r²SCAN", "program": "dft", "energy_above_hull_meV_per_atom": 44, "magnetic_order": "none"}, "notes_on_the_results": {"notes": ["The plasma frequency is 6.60 eV in the ab plane and 5.68 along c, with a root mean square of 6.31. On their own k-mesh, these sums have 0.59 states per eV and atom at the Fermi level.", "The resistivity times λ is 8.75 × 10⁻¹⁶ Ω m² in the ab plane and 9.71 along c, with a harmonic mean of 9.05."]}, "run_times": {"this_property": ["r²SCAN single point with band energies, 2 runs (6 atoms, 392 k-points): 12 s (bands at 72 k-points) and 15 s (bands at 180 k-points) on 4 vCPUs (AMD EPYC).", "r²SCAN single point with band energies, 5 runs (6 atoms, 392 k-points): from 9 s (bands at 429 k-points) to 12 s (bands at 320 k-points) on 16 vCPUs (AMD EPYC), summing to 53 s.", "BoltzTraP2, band interpolation and Boltzmann transport, 4 runs (6 atoms, 6 bands): from 11 s (180 irreducible k-points) to 17 s (1,125 irreducible k-points) on 4 vCPUs (AMD EPYC), summing to 54 s.", "Together these used 20 vCPU-minutes."]}}